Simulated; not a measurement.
{"formula": "Cs2Ni3Se4", "space_group": "Fmmm", "property": "electronic permittivity and Born charges", "method": {"name": "HSE06 perturbation theory, with the ions held, on the structure from r²SCAN+rVV10", "program": "dft", "known_error": "In our tests of HSE06 on 19 crystals without moments, the electronic permittivity was typically 2% from the measured one, and at worst 35% too low."}, "notes": ["The indices and the reflectance, at normal incidence, hold well below the gap and above the vibrations, and the polarisability is by Clausius and Mossotti's relation. A single permittivity is a mean over directions, and the single index and the reflectance follow from the mean electronic permittivity. The principal indices are listed lowest first, and the birefringence is their spread.", "Tensors have x along a and y in the plane of a and b, and a Born tensor is that of the atom at its site's listed position, with a row for each direction of the field. An element's sites are numbered in the structure's order.", "The structure's stability wasn't tested in HSE06."], "caution": "Some of these results are doubtful; see the notes after them.", "structure": {"cell": {"a": 6.156, "b": 10.51, "c": 14.463}, "sites": [["Cs", "8i", 0, 0, 0.34], ["Ni", "4a", 0, 0, 0], ["Ni", "8e", 0.25, 0.25, 0], ["Se", "16m", 0, 0.1676, 0.1046]], "relaxed_in": "r²SCAN+rVV10", "starting_structure": "a calculated one from the Materials Project"}, "values": {"electronic_permittivity": 5.8, "refractive_index": 2.41, "principal_refractive_indices": [2.094, 2.545, 2.554], "birefringence": 0.46, "reflectance_below_the_gap": 0.171, "electronic_polarisability_Å3_per_formula_unit": 34.4, "electronic_permittivity_tensor": [[6.48, 0, 0], [0, 6.53, 0], [0, 0, 4.39]], "born_charges_e": [{"site": "Cs", "mean": 1.47, "tensor": [[1.45, 0, 0], [0, 1.61, 0], [0, 0, 1.36]]}, {"site": "Ni1", "mean": 0.28, "tensor": [[-0.26, 0, 0], [0, 1.02, 0], [0, 0, 0.07]]}, {"site": "Ni2", "mean": 0.31, "tensor": [[0.77, 0.62, 0], [0.66, 0.08, 0], [0, 0, 0.09]]}, {"site": "Se", "mean": -0.96, "tensor": [[-1.05, 0, 0], [0, -1.1, 0.13], [0, 0.05, -0.74]]}]}, "ground_state": {"method": "r²SCAN+rVV10", "program": "dft", "energy_above_hull_meV_per_atom": 0, "magnetic_order": "none"}, "notes_on_the_results": {"notes": ["Where the gap without exact exchange is narrow or closed, as it is here, HSE06's electronic permittivity can be far off.", "The remaining notes are on the crystal's structure and ground state.", "At its size, the gap in r²SCAN+rVV10 is typically 20 to 40% too narrow, by our tests, and can be under half the real one."]}, "run_times": {"this_property": ["HSE06 single point (9 atoms, 32 k-points): 18 s on 16 vCPUs (Intel Xeon).", "HSE06 DFPT permittivity and Born charges with their ground state (9 atoms, 32 k-points, further k-points of its own for the field's response): 58 s on 16 vCPUs (AMD EPYC).", "Together these used 20 vCPU-minutes."]}}